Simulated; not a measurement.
{"formula": "Fe2Ni3", "space_group": "C2/m", "property": "electric field gradients and quadrupole couplings", "method": {"name": "r²SCAN", "program": "our DFT code", "known_error": "In our tests on 74 crystals, none a known magnet or with a U, 83 quadrupole couplings lay typically 10% from the measured ones, but small ones can be far off, and in four salts with nearly degenerate d orbitals Fe's Mössbauer splittings were mostly 1.6 to 3 times too large."}, "notes": ["The gradients are for atoms at rest. Vzz is the tensor's principal value of largest size. A coupling is the size of eQVzz/h, for the isotope's tabulated quadrupole moment Q (Stone, IAEA, INDC(NDS)-0833, 2021). A site's number counts its element's sites in the structure's order.", "The gradients are those of the magnetic state, whose order, uneven filling of the orbitals or slight distortion can give a site a gradient or an asymmetry that the structure's symmetry forbids. Where it makes a site's atoms differ, the largest is given. An NQR line leaves out the hyperfine field of that order, which would split it.", "The remaining notes are on the crystal's structure and ground state.", "r²SCAN puts the magnetic metals Cr, Fe and Co too low in energy beside many of their compounds, so one that has been made can seem unstable, most of all where that element is among its competing phases.", "r²SCAN can give a metal moments that are too large, or that the real one lacks, and can choose the wrong order."], "caution": "Some of these results are doubtful; see the notes after them.", "values": {"sites": {"Fe": {"Vzz_1e21_V_per_m2": -1.23, "asymmetry": 0.09}, "Ni1": {"Vzz_1e21_V_per_m2": -1.2, "asymmetry": 0.28, "Vzz_axis": "at 50° to its shortest bond (to Fe)", "isotope": "61Ni", "quadrupole_coupling_size_MHz": 4.71, "highest_NQR_line_MHz": 2.39}, "Ni2": {"Vzz_1e21_V_per_m2": -1.36, "asymmetry": 0.1, "Vzz_axis": "along its bonds to Fe and Ni", "isotope": "61Ni", "quadrupole_coupling_size_MHz": 5.32, "highest_NQR_line_MHz": 2.66}}}, "structure": {"cell": {"a": 7.859, "b": 3.513, "c": 5.565, "beta": 133.83}, "sites": [["Fe", "4i", 0.4081, 0, 0.2034], ["Ni", "2a", 0, 0, 0], ["Ni", "4i", 0.1996, 0, 0.6023]], "relaxed_in": "r²SCAN", "starting_structure": "a calculated one from the Alexandria database"}, "ground_state": {"method": "r²SCAN", "program": "our DFT code", "energy_above_hull_meV_per_atom": 41, "magnetic_order": "ferromagnetic"}, "notes_on_the_results": {"notes": ["By Löwdin's projections, Ni1's d orbitals hold 8.82 electrons, and dxy + dx²−y² − (dxz + dyz)/2 − dz² is −0.04, with z along the axis of Vzz; Ni2's d orbitals hold 8.83 electrons, and dxy + dx²−y² − (dxz + dyz)/2 − dz² is −0.03, with z along the axis of Vzz. These counts move charge from anions to cations, so they compare only between sites with like neighbours, and to about 0.03 electron. A positive imbalance makes Vzz more positive, but uneven p orbitals, which aren't counted, often outweigh it.", "The gradient at Ni1 and Ni2 is less sure than the known error says. In our repeats of gradients over 0.3 × 10²¹ V/m² that passed our other checks, our DFT code's and VASP's sizes differed by over a quarter at 17 of 48 sites of Ni and 12 of 44 of Ir, against 4% of all others.", "At Fe, a coarser mesh of k-points may change the gradient by up to a quarter, or by 0.04 × 10²¹ V/m² where it is small."]}, "run_times": {"this_property": ["Our DFT code, r²SCAN single point with electric field gradients, 2 runs (5 atoms, spin-polarised): 65 s (3,456 k-points) and 95 s (7,200 k-points) on 16 vCPUs (AMD EPYC).", "Our DFT code, r²SCAN single point (5 atoms, 1,620 k-points, spin-polarised): 40 s on 16 vCPUs (AMD EPYC).", "Together these used 53 vCPU-minutes."]}}